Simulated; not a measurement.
{"formula": "Sr4Pd2Ag5", "space_group": "P2/m", "property": "optical response and colour of a metal", "method": {"name": "r²SCAN", "program": "dft", "known_error": "In our tests on 21 metals, its reflectance near 633 nm missed the measured one by 4 percentage points in the median, but by 19 to 28 in copper, TiN and AuAl₂, and in an earlier test by 38 in VN."}, "notes": ["The spectrum is that of independent particles, without local fields or spin–orbit coupling. The free electrons' damping isn't calculated, but taken as 0.1 eV. The transitions between bands are smeared by 0.1 eV, and their lifetimes, which would smooth peaks and dips, are left out.", "A reflectance is a flat surface's at normal incidence, and the colour is that of its mirror reflection in daylight. They and ε are means over polarisations. The film is free-standing and has that mean ε, and the sunlight is AM1.5G. The sphere is far smaller than the wavelength, and a value for a range is a mean over photon energy.", "r²SCAN puts the filled d bands of Ag too high, so any transitions from them begin too low, in a true metal by some tenths of an eV.", "The lowest plasmon is taken as the first energy at which ε₁ rises through zero with an ε₂ under 2, or under 5 if that zero is sharp. The strongest peak of energy loss can lie far higher."], "values": {"unscreened_plasma_energy_of_free_electrons_eV": 4.42, "least_unscreened_plasma_energy_over_polarisations_eV": 3.96, "polarisation_of_plasmon_and_onset": "in the direction in which the crystal conducts best", "lowest_plasmon_eV": 7.33, "interband_onset_eV": null, "reflectance_percent": {"450 nm": 47, "550 nm": 53, "633 nm": 52, "650 nm": 52}, "permittivity_at_633_nm": {"ε1": -4.4, "ε2": 11}, "interband_ε2": {"0.5 eV": 29, "0.75 eV": 21, "1 eV": 15, "1.25 eV": 13, "1.5 eV": 14, "2 eV": 11, "3 eV": 5.8, "5 eV": 3.0}, "plasmonic_quality_−ε1/ε2_at_633_nm": 0.39, "colour_CIELAB": {"L*": 77, "a*": -2, "b*": 5, "C*": 6}, "sunlight_absorbed_by_an_opaque_piece_percent": 42, "daylight_through_a_10_nm_film_percent": 42, "width_of_hyperbolic_range_eV": 0.0, "absorption_of_a_small_sphere_in_water_um2_per_um3": {"400 to 700 nm": 30, "700 to 1350 nm": 9.6}, "mean_interband_ε2_from_800_to_2500_nm": 18}, "structure": {"cell": {"a": 7.445, "b": 4.399, "c": 8.682, "beta": 91.99}, "sites": [["Sr", "2m", 0.264, 0, 0.5999], ["Sr", "2m", 0.277, 0, 0.1383], ["Pd", "2n", 0.4155, 0.5, 0.362], ["Ag", "1b", 0, 0.5, 0], ["Ag", "2n", 0.0448, 0.5, 0.3371], ["Ag", "2n", 0.3531, 0.5, 0.8752]], "relaxed_in": "r²SCAN", "starting_structure": "a calculated one from the Alexandria database"}, "ground_state": {"method": "r²SCAN", "program": "dft", "energy_above_hull_meV_per_atom": 62, "magnetic_order": "none"}, "notes_on_the_results": {"notes": ["The free electrons' plasma energy is 4.42 eV (4.7 at 28° from a, 4.5 at 30° from c and 4.0 along b). The plasmon is given for light polarised in the direction in which the crystal conducts best. With the transitions between bands, the lowest plasmon lies at 7.33 eV, where that polarisation's ε₁ rises through zero and ε₂, with the free electrons' part, is 1.6.", "For light polarised in the direction in which the crystal conducts best, the ε₂ of the transitions between bands is already over 1 at 0.3 eV, the lowest energy that is looked at, so no onset is given. A clear window, in which it stays under 1 just above the plasmon, is looked for only where the plasmon lies under 5 eV.", "At 633 nm, by axis, ε is −9.8 + 12i at 21° from a, −5.1 + 14i at 23° from c and 1.6 + 7.7i along b. Depending on the polarisation, the reflectance runs from 34 to 66%, a contrast of 32 points.", "The absorption of a small sphere of it in water has no strong, clear peak between 0.5 and 5 eV, but rises to 91 μm² per μm³ by 5 eV. The sphere's plasmon needs ε₁ near −3.5 and a small ε₂.", "From 1.39 eV to 3.86 eV, ε₁ is negative for one polarisation and positive for another, and that is the widest of several such stretches. But to count as hyperbolic it has to be larger in size than ε₂ in both, and no such range is 0.05 eV wide. Within that stretch it comes nearest at 3.04 eV, where ε is −3.3 + 5.0i nearly perpendicular to the bc plane and 3.0 + 6.5i along b."]}, "run_times": {"this_property": ["r²SCAN single point with independent-particle optics (11 atoms, 210 k-points, 105-point k-mesh for the optics, 196 bands, k·p interpolation between the k-points): 53 s on 16 vCPUs (Intel Xeon)."]}}